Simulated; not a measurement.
{"formula": "YRuIrSi2", "space_group": "I-4m2", "property": "electric field gradients and quadrupole couplings", "method": {"name": "r²SCAN", "program": "dft", "known_error": "These runs use's own PAW data, which differ from the ground state's."}, "notes": ["The gradients are for atoms at rest. Vzz is the tensor's principal value of largest size. A coupling is the size of eQVzz/h, for the isotope's tabulated quadrupole moment Q (Stone, IAEA, INDC(NDS)-0833, 2021).", "Spin–orbit coupling is left out, which can move the gradients at and beside Ir. In our tests it moved some heavy elements' by next to nothing, and Bi's in Bi₂Se₃ by over half."], "caution": "Some of these results are doubtful; see the notes after them.", "structure": {"cell": {"a": 4.116, "c": 9.71}, "sites": [["Y", "2a", 0, 0, 0], ["Ru", "2c", 0, 0.5, 0.25], ["Ir", "2d", 0, 0.5, 0.75], ["Si", "4e", 0, 0, 0.3724]], "relaxed_in": "r²SCAN", "starting_structure": "a calculated one from the Open Quantum Materials Database"}, "values": {"sites": {"Y": {"Vzz_1e21_V_per_m2": -6.35, "asymmetry": 0.0}, "Ru": {"Vzz_1e21_V_per_m2": 1.37, "asymmetry": 0.0, "isotope": "101Ru", "quadrupole_coupling_size_MHz": 15.3, "highest_NQR_line_MHz": 4.58}, "Ir": {"Vzz_1e21_V_per_m2": 10.7, "asymmetry": 0.0, "Vzz_axis": "along c", "isotope": "191Ir", "quadrupole_coupling_size_MHz": 211, "highest_NQR_line_MHz": 105}, "Si": {"Vzz_1e21_V_per_m2": 1.28, "asymmetry": 0.63}}}, "ground_state": {"method": "r²SCAN", "program": "dft", "energy_above_hull_meV_per_atom": 0, "magnetic_order": "none"}, "notes_on_the_results": {"notes": ["By Löwdin's projections in the DFT code, Ir's d orbitals hold 8.10 electrons, and dxy + dx²−y² − (dxz + dyz)/2 − dz² is −0.14, with z along the axis of Vzz. These counts move charge from anions to cations, so they compare only between sites with like neighbours, and to about 0.03 electron. A positive imbalance makes Vzz more positive, but uneven p orbitals, which aren't counted, often outweigh it.", "The gradient at Ir is less sure than the known error says.", "At Y, Ru and Si, a coarser mesh of k-points may change the gradient by up to a quarter, or by 0.04 × 10²¹ V/m² where it is small."]}, "run_times": {"this_property": ["r²SCAN single point with electric field gradients (5 atoms, 4,800 k-points): 27 s on 4 vCPUs (Intel Xeon).", "r²SCAN single point with electric field gradients on a coarser k-mesh as a check (5 atoms, 2,304 k-points): 16 s on 4 vCPUs (Intel Xeon).", "r²SCAN single point (5 atoms, 1,125 k-points): 14 s on 4 vCPUs (AMD EPYC).", "Together these used 3.8 vCPU-minutes."]}}